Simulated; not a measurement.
{"formula": "PdCrTe4", "space_group": "C2/m", "property": "band gap", "method": {"name": "HSE06, without phonons or spin–orbit coupling", "program": "dft", "known_error": "In our tests HSE06 left no gap in two magnets that are measured to have one of about 1 eV or more."}, "notes": ["The calculation keeps the crystal's symmetry, so it could miss a gap that needs orbitals or charges to order, or atoms to pair.", "The remaining notes are on the crystal's structure and ground state.", "r²SCAN+rVV10 can give a metal moments that are too large, or that the real one lacks, and can choose the wrong order."], "structure": {"cell": {"a": 13.036, "b": 3.984, "c": 6.889, "beta": 121.29}, "sites": [["Pd", "2a", 0, 0, 0], ["Cr", "2d", 0, 0.5, 0.5], ["Te", "4i", 0.1269, 0, 0.459], ["Te", "4i", 0.3713, 0, 0.0409]], "relaxed_in": "r²SCAN+rVV10", "starting_structure": "a calculated one from the Alexandria database"}, "values": {"band_gap_eV": 0.0}, "ground_state": {"method": "r²SCAN+rVV10", "program": "dft", "energy_above_hull_meV_per_atom": 23, "band_gap_eV": 0.0, "band_gap_with_spin_orbit_eV": 0.0, "magnetic_order": "antiferromagnetic"}, "run_times": {"this_property": ["HSE06 single point with band energies (12 atoms, 54 k-points, bands at 9 k-points, spin-polarised): 99 s on 16 vCPUs (AMD EPYC).", "HSE06 single point with band energies (12 atoms, 54 k-points, bands at 9 k-points, spin-polarised): 69 s on 32 vCPUs (AMD EPYC).", "PBEsol+U single point, 6 runs (12 atoms, 15 k-points, spin-polarised): 6 to 12 s each on 4 vCPUs (Intel Xeon), summing to 56 s.", "PBEsol+U search for the lowest filling of the orbitals (12 atoms, 15 k-points, spin-polarised, light settings): 6 s on 4 vCPUs (Intel Xeon).", "Together these used 67 vCPU-minutes."]}}